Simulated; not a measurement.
{"formula": "CuF2", "space_group": "P2_1/c", "property": "electronic permittivity and Born charges", "method": {"name": "HSE06 perturbation theory, with the ions held, on the structure from r²SCAN, in its magnetic order", "program": "dft", "known_error": "In our tests of HSE06 on 15 magnetic insulators, beside four in which it gave no value or didn't finish, the electronic permittivity was typically 6% from the measured one, and no crystal's mean error was much over 10%, except in two compounds of Eu, whose values were 20 and 51% too high."}, "notes": ["The indices and the reflectance, at normal incidence, hold well below the gap and above the vibrations, and the polarisability is by Clausius and Mossotti's relation. A single permittivity is a mean over directions, and the single index and the reflectance follow from the mean electronic permittivity. The principal indices are listed lowest first, and the birefringence is their spread.", "Tensors have x along a and y in the plane of a and b, and a Born tensor is that of the atom at its site's listed position, with a row for each direction of the field.", "The structure's stability wasn't tested in HSE06.", "The remaining notes are on the crystal's structure and ground state.", "r²SCAN can choose the wrong magnetic order, or give one to a crystal that really has none."], "caution": "Some of these results are doubtful; see the notes after them.", "structure": {"cell": {"a": 3.331, "b": 4.528, "c": 5.303, "beta": 120.59}, "sites": [["Cu", "2a", 0, 0, 0], ["F", "4e", 0.2484, 0.1995, 0.7906]], "relaxed_in": "r²SCAN", "starting_structure": "a calculated one from the Open Quantum Materials Database"}, "values": {"electronic_permittivity": 2.51, "refractive_index": 1.58, "principal_refractive_indices": [1.531, 1.592, 1.628], "birefringence": 0.097, "reflectance_below_the_gap": 0.051, "electronic_polarisability_Å3_per_formula_unit": 2.75, "electronic_permittivity_tensor": [[2.45, 0, -0.15], [0, 2.53, 0], [-0.15, 0, 2.54]], "born_charges_e": [{"site": "Cu", "mean": 2.18, "tensor": [[2.12, 0.09, -0.21], [0.23, 2.2, 0.21], [-0.22, 0.23, 2.21]]}, {"site": "F", "mean": -1.09, "tensor": [[-1.06, -0.1, 0.11], [-0.09, -1.1, 0.49], [0.11, 0.49, -1.1]]}]}, "ground_state": {"method": "r²SCAN", "program": "dft", "energy_above_hull_meV_per_atom": 0, "magnetic_order": "antiferromagnetic"}, "notes_on_the_results": {"notes": ["Where the gap without exact exchange is narrow or closed, as it is here, HSE06's electronic permittivity can be far off.", "The remaining notes are on the crystal's structure and ground state.", "The crystal's relaxation began in space group Pnnm with 6 atoms in the primitive cell, and didn't keep that symmetry.", "Only estimates put some other structures of this formula higher, so one may still be lower. They rest partly on a stored DFT result in the DFT code's r²SCAN, and partly on a structure that a learned potential relaxed, and DFT didn't.", "Without a U, the gap in r²SCAN of a compound with moments on an open d shell can be several times too narrow."]}, "run_times": {"this_property": ["HSE06 single point (12 atoms, 36 k-points, spin-polarised): 24 s on 16 vCPUs (Intel Xeon).", "HSE06 DFPT permittivity and Born charges with their ground state (12 atoms, 36 k-points, further k-points of its own for the field's response, spin-polarised): 4.7 min on 16 vCPUs (Intel Xeon).", "Together these used 82 vCPU-minutes."]}}